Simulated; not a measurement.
{"formula": "InAl3P4", "space_group": "P-43m", "property": "a dopant's or impurity's charge states, levels and formation energy", "of": {"defect": "Zn on In's site"}, "series": ["Guests on In's site in InAl3P4 (P-43m)", "Zn on In's site in different crystals"], "results": {"r²SCAN": {"method": {"name": "r²SCAN supercell at one k-point, searched from several starting structures in PBEsol, corrected for its size, and set against HSE06's band edges, with the energies of the states that are stable or nearly so from a larger supercell of 96 atoms", "program": "VASP 6.6.1 for the supercells and the alignment of the band edges, and our DFT code for the host's permittivities, gap in HSE06 and competing phases, with our own scripts for the search, the relaxations and the size correction", "known_error": "As it's run here, 23 levels of single acceptors were 0.20 eV from measured ones on average, or 48% of their mean depth, and mostly too deep. It gave no value for 1 more, which may be the harder ones. The tests of the method as it's run here weren't blind: the calculation, and our rules for which values count, were refined after results on those cases had been seen, though nothing was fitted to them. With earlier builds and no larger supercell, a blind test missed our pass mark on 15 acceptors, whose depths were 0.20 eV from measured ones on average (75% of the mean depth), and mostly too large. Formation energies were checked only for 8 interstitial 3d metals in Si, and were 0.43 eV (16%) from measured ones on average, and mostly too low.", "formation_energies": "They are VASP's, all lowered by 0.02 eV, which is our DFT code's difference from it on single points at a charge of −1, each with its own elements. That is because VASP's PAW files here are lighter."}, "values": {"host_band_gap_in_HSE06_eV": 2.4, "stable_charges": [0, -1], "transition_levels": [{"charges": "0/-1", "above_valence_band_eV": 0.18, "below_conduction_band_eV": 2.22, "kind": "probably a shallow acceptor"}], "formation_energy_with_fermi_level_at_valence_band_top_eV": {"+1": 1.54, "0": 1.15, "-1": 1.34}, "growth_for_these_energies": {"favours_the_defect": "most", "chemical_potentials_from_elements_at_0_K_eV": {"Zn": -0.2, "In": -0.36}, "in_equilibrium_with": ["the phases into which the crystal would decompose, in its place", "solid Zn₃P₂ from the Materials Project", "solid ZnP₂ from the Materials Project", "solid InP from the Materials Project"]}, "unpaired_electrons": {"0": 1, "-1": 0}}, "bader_charges": {"method": "Bader's partition of r²SCAN's density in our DFT code, on VASP's structures and spins, in units of e. They are usually much smaller than formal charges.", "by_the_cell's_charge": {"0": {"guest": 0.66, "atom_that_it_replaces": 0.95, "nearest_neighbours": [{"element": "P", "count": 4, "mean_charge": -1.86, "in_the_perfect_crystal": -1.89}]}, "−1": {"guest": 0.66, "atom_that_it_replaces": 0.95, "nearest_neighbours": [{"element": "P", "count": 4, "in_the_perfect_crystal": -1.89}]}}}, "second_code": {"method": "Our DFT code repeated the stable states in r²SCAN as single points on VASP's structures and spins, with its own PAW files and its own energies of the elements. It then searched each for a lower electronic state, with the spin free and the atoms held. The structures, the band edges, any change in a larger supercell and any hydrogen-like estimate are taken from the first calculation, so those aren't checked.", "levels_above_valence_band": {"(0/−1)": {"VASP_eV": 0.18, "dft_eV": 0.18, "difference_as_percent_of_the_gap": -0.1}}, "formation_energy_from_the_elements_in_mid_gap": {"VASP_eV": 0.32, "dft_eV": 0.3, "difference_as_percent": -6.6}, "search_by_charge": {"0": "It found no state more than 0.05 eV lower.", "−1": "It found no state more than 0.05 eV lower."}}}, "HSE06": {"method": {"name": "HSE06 supercell at one k-point, with the atoms relaxed from where r²SCAN left them after a search in PBEsol, and corrected for its size, with r²SCAN's changes of energy in a larger supercell of 96 atoms", "program": "Our DFT code, after the semilocal runs in VASP 6.6.1, with our own scripts for the search, the relaxations and the size correction", "known_error": "As it's run here, 22 levels of single acceptors were 0.12 eV from measured ones on average, or 29% of their mean depth. It gave no value for 2 more, which may be the harder ones. The tests of the method as it's run here weren't blind: the calculation, and our rules for which values count, were refined after results on those cases had been seen, though nothing was fitted to them."}, "values": {"host_band_gap_eV": 2.4, "stable_charges": [0, -1], "transition_levels": [{"charges": "0/-1", "above_valence_band_eV": 0.3, "below_conduction_band_eV": 2.11, "doubt": "Its hole may be widely spread, which in so small a cell makes it too deep"}]}}, "DD-RSH-CAM": {"method": {"name": "DD-RSH-CAM supercell at one k-point, with the atoms relaxed from where r²SCAN left them after a search in PBEsol, and corrected for its size, with r²SCAN's changes of energy in a larger supercell of 96 atoms", "program": "Our DFT code, after the semilocal runs in VASP 6.6.1, with our own scripts for the search, the relaxations and the size correction", "known_error": "As it's run here, 20 levels of single acceptors were 0.53 eV from measured ones on average, or 122% of their mean depth, and mostly too deep. We count that as a miss. It gave no value for 4 more, which may be the harder ones. The tests of the method as it's run here weren't blind: the calculation, and our rules for which values count, were refined after results on those cases had been seen, though nothing was fitted to them."}, "values": {"stable_charges": null, "transition_levels": null}}}, "formation_energy_from_the_elements_in_mid_gap": {"about": "The guest comes from its element at 0 K, and any atom that it replaces returns to its own, so no compound limits their chemical potentials. The Fermi level is in the middle of HSE06's gap, and each method has its own lowest charge there. The elements have r²SCAN's structures and magnetic orders in each method, but for weak moments and moves worth under 0.05 eV, and any change that r²SCAN found in a larger supercell is added in each. Unless it's noted otherwise, the r²SCAN and rev-vdW-DF2 values are VASP's, shifted by our DFT code's difference from it on single points in r²SCAN. The HSE06 value comes from the same code and supercells as its levels, with no dispersion forces. The rev-vdW-DF2 value comes from single points in VASP on r²SCAN's structures and spins, at each charge within 0.5 eV of the lowest in r²SCAN. HSE06's and rev-vdW-DF2's formation energies haven't been checked against measurements.", "r²SCAN": {"program": "VASP, shifted towards our DFT code", "charge": -1, "energy_eV": 0.3}, "HSE06": {"program": "our DFT code", "charge": -1, "energy_eV": 0.23, "by_charge_with_fermi_level_at_valence_band_top_eV": {"0": 1.14, "−1": 1.43}}, "rev-vdW-DF2": {"program": "VASP, shifted towards our DFT code", "charge": -1, "energy_eV": 0.03}, "agreement": {"on_the_sign": "too near zero to tell", "spread_eV": 0.27, "spread_as_percent_of_the_mean_size": 145}}, "explaining_quantities": {"about": "These are for the first supercell, and the charges that came out stable, except those whose energy is only an estimate. Each functional relaxes from the last one's structure, and stops once it's predicted to gain under 8 meV more (16 in r²SCAN, after its first step), so distances may be a few hundredths of an Å off its own minimum, or still the last one's. One k-point can split bonds that should be equal, by as much as 6% for a soft centre in a narrow gap, and so a splitting of that size doesn't show a real distortion. A guest's move off its site may be false too. Orbitals are Kohn–Sham ones at the supercell's one k-point, which misses the band edges, and count from that functional's own valence-band top with no correction for the cell's charge, so they aren't transition levels. The nearest atoms needn't all be bonded.", "host_band_edges_on_r²SCAN's_structure_with_the_mean_potentials_aligned": {"r²SCAN": {"valence_band_top_eV": 0.0, "conduction_band_bottom_eV": 2.06}, "HSE06": {"valence_band_top_eV": -0.28}}, "host_static_permittivity_in_r²SCAN_principal_values": [10.2, 10.2, 10.2], "r²SCAN": {"moments_and_shares": "within VASP's atomic spheres", "nearest_atoms_of_the_replaced_atom_Å": {"P": [2.52, 2.52, 2.52, 2.52]}, "by_charge": {"0": {"nearest_atoms_Å": {"P": [2.36, 2.36, 2.42, 2.42]}, "guest_off_its_site_Å": 0.05, "the_cell's_moment_μB": 1, "moment_on_the_guest_μB": 0.04, "highest_filled_orbital": {"eV": -0.3, "percent_on_the_guest": 13}, "lowest_empty_orbital": {"percent_on_the_guest": 10}}, "-1": {"nearest_atoms_Å": {"P": [2.38, 2.38, 2.38, 2.38]}, "guest_off_its_site_Å": 0.01, "the_cell's_moment_μB": 0, "highest_filled_orbital": {"eV": -0.2, "percent_on_the_guest": 10}, "lowest_empty_orbital": {"eV": 2.53, "percent_on_the_guest": 2}}}}, "HSE06": {"moments_and_shares": "Hirshfeld's and Voronoi's, in our DFT code", "nearest_atoms_of_the_replaced_atom_Å": {"P": [2.52, 2.52, 2.52, 2.52]}, "by_charge": {"0": {"nearest_atoms_Å": {"P": [2.36, 2.36, 2.44, 2.46]}, "guest_off_its_site_Å": 0.06, "largest_move_of_a_host_atom_Å": 0.12, "the_cell's_moment_μB": 1, "moment_on_the_guest_μB": 0.08, "highest_filled_orbital": {"eV": -0.34, "percent_on_the_guest": 9}, "lowest_empty_orbital": {"eV": 0.16, "percent_on_the_guest": 8}}, "-1": {"nearest_atoms_Å": {"P": [2.39, 2.39, 2.39, 2.39]}, "guest_off_its_site_Å": 0.0, "largest_move_of_a_host_atom_Å": 0.13, "the_cell's_moment_μB": 0, "highest_filled_orbital": {"eV": -0.26, "percent_on_the_guest": 6}, "lowest_empty_orbital": {"eV": 2.9, "percent_on_the_guest": 1}}}}, "DD-RSH-CAM": {"moments_and_shares": "Hirshfeld's and Voronoi's, in our DFT code", "nearest_atoms_of_the_replaced_atom_Å": {"P": [2.52, 2.52, 2.52, 2.52]}, "by_charge": {"0": {"is_settled": false, "nearest_atoms_Å": {"P": [2.38, 2.38, 2.46, 2.48]}, "guest_off_its_site_Å": 0.06, "largest_move_of_a_host_atom_Å": 0.11, "the_cell's_moment_μB": 1, "moment_on_the_guest_μB": 0.07, "highest_filled_orbital": {"eV": -0.32, "percent_on_the_guest": 8}, "lowest_empty_orbital": {"eV": 0.38, "percent_on_the_guest": 8}}, "-1": {"is_settled": false, "nearest_atoms_Å": {"P": [2.41, 2.41, 2.41, 2.41]}, "guest_off_its_site_Å": 0.0, "largest_move_of_a_host_atom_Å": 0.12, "the_cell's_moment_μB": 0, "highest_filled_orbital": {"eV": -0.26, "percent_on_the_guest": 5}, "lowest_empty_orbital": {"eV": 3.06, "percent_on_the_guest": 1}}}}}, "structure": {"host": {"relaxed_in": "r²SCAN", "relaxed_by": "our DFT code", "cell": {"a": 5.579}, "sites": [["In", "1a", 0, 0, 0], ["Al", "3c", 0, 0.5, 0.5], ["P", "4e", 0.261, 0.261, 0.261]], "starting_structure": "an ordered model of a disordered alloy, made by putting other elements into a structure from the Materials Project or the Crystallography Open Database and relaxing it with the learned potential PET-OMat"}, "defect_in_r²SCAN": {"supercell_vectors_Å": [[-5.579, -5.579, 5.579], [-5.579, 5.579, 5.579], [-5.579, 0.0, -11.159]], "the_16_nearest_atoms_from_the_guest_by_charge_Å": {"0": [["P", 1.39, -1.32, -1.37], ["P", -1.38, -1.32, 1.38], ["P", -1.36, 1.46, -1.36], ["P", 1.37, 1.46, 1.37], ["Al", 0.03, -2.71, -2.75], ["Al", -0.02, -2.71, 2.75], ["Al", -2.75, -2.72, 0.02], ["Al", -2.74, 0.04, -2.74], ["Al", 2.76, -2.72, -0.02], ["Al", 2.75, 0.04, 2.74], ["Al", -2.75, 0.04, 2.77], ["Al", 2.76, 0.04, -2.76], ["Al", 0.01, 2.82, -2.76], ["Al", -0.01, 2.82, 2.76], ["Al", -2.76, 2.82, 0.01], ["Al", 2.77, 2.82, -0.01]], "-1": [["P", 1.38, -1.37, -1.37], ["P", -1.37, -1.37, 1.38], ["P", -1.37, 1.38, -1.37], ["P", 1.38, 1.38, 1.38], ["Al", -2.75, 0.02, -2.75], ["Al", -0.01, 2.75, -2.75], ["Al", -2.75, 2.76, 0.0], ["Al", 0.03, -2.75, -2.75], ["Al", -2.75, -2.76, 0.03], ["Al", 0.02, 2.75, 2.75], ["Al", 2.75, 2.75, 0.02], ["Al", 2.76, 0.02, 2.75], ["Al", -0.02, -2.75, 2.76], ["Al", -2.75, -0.01, 2.76], ["Al", 2.76, -0.02, -2.75], ["Al", 2.76, -2.76, -0.02]]}}}, "notes": {"on all the methods": ["Charges from +1 to −1 were calculated, in a supercell of 48 atoms whose images lie 9.7 Å apart. There, at one mean-value k-point, away from Γ, VASP relaxed 29 defect structures with PBEsol, and then, with r²SCAN, the best at each charge that the defect held. A relaxation stops, often at its first step in the second functional, once it is predicted to gain under 4 meV more in the first or 8 meV in the second (16 after its first step), and that gain is counted. One that runs out of steps may have up to 50 meV left. The size correction (after Kumagai and Oba) uses a static permittivity of 10.2. Of the structures in PBEsol, 16 began from random distortions, at charges of 0 and −1, and four of these came to no usable end. Where PBEsol left other forms near the best there, the lowest few were relaxed in r²SCAN too. Last, three in PBEsol began from the best structure of a nearby charge. That stage found no clearly lower state that is counted.", "Every value leaves out spin–orbit coupling, which in r²SCAN narrows the host's gap by 0.04 eV (2%).", "The host was relaxed with its symmetry kept. On a coarser k-mesh that both codes took, VASP's gap with the supercell's PAW files differs from our DFT code's in HSE06 by +0.001 eV (+0.1%), and in DD-RSH-CAM by +0.004 eV (+0.1%).", "DD-RSH-CAM's share of exact exchange comes from the electronic permittivity in r²SCAN, and wasn't made self-consistent. Fitted to the screening in the random-phase approximation on r²SCAN's bands, its inverse range is 1.23 Å⁻¹.", "The search can still miss a lower structure. In 91 settled defects of a random sample, twelve further random starting structures at each charge that they held lowered the least energy at some Fermi level by over 0.1 eV in 11, in r²SCAN's first supercell. The median of those falls was 0.4 eV (17% of the gap), and the largest 1.9 eV. Counting unstable charges too, 27 of 424 states fell by over 0.1 eV. This record's values include no such further random structures.", "To scale any error here, 0.1 eV is 4.2% of this crystal's gap in HSE06. The tests and other runs of ours that the methods' notes cite mostly used earlier builds of the programs."], "on r²SCAN": ["Aligned by the mean electrostatic potential, HSE06's valence-band top lies 0.28 eV below r²SCAN's, and its conduction-band bottom 0.06 eV above r²SCAN's, whose gap is 2.06 eV with the supercell's settings. Unless it is said below, a deep level stays put while those edges move, so its depth changes by that edge's shift.", "With r²SCAN, VASP also relaxed the states that are stable or nearly so in a larger supercell, of 96 atoms whose images lie 13.7 Å apart, and corrected them likewise. That changed their energies by −0.25 eV at 0 and −0.01 eV at −1. The results include those changes, while the structures and the relaxation that follows a capture are the first cell's. Any other charge takes the change of the nearest one that was repeated. Counting from the valence-band top, the first cell alone gave (0/−1) shallow, about 0.14 eV from the valence-band top by a hydrogen-like model.", "No positive state was found to be stable in the gap (though the crossing (+1/0) lies only 0.38 eV inside the valence band). At a charge of 0 the hole has a wide orbital made of the band's own states, so that hole's energy is counted from the valence-band top, and moves with it from r²SCAN to HSE06.", "At a charge of −1, it has 4 P at 2.38 Å, where In had 4 P at 2.52 Å. At a charge of 0, with one unpaired electron and 37% of the atoms' spin on two P, it has 4 P at 2.36 to 2.42 Å, where In had 4 P at 2.52 Å.", "At a charge of +1 it or the atoms near it can rearrange, but the best such structure that was found misses being stable by 0.38 eV where it comes nearest: it has 4 P at 2.28 to 2.44 Å, where In had 4 P at 2.52 Å, and lies 0.4 Å off the site, and 2 P atoms have moved 0.9 to 1.0 Å off their sites, and two P have formed a bond of 2.35 Å.", "These energies put the crystal 12 meV per atom above its competing phases of other formulas, which is within the functional's error, so it is taken as level with them, which narrows the chemical potentials' range or fixes them.", "The following capture's numbers are only for information, and aren't settled, since a carrier has a wide orbital, which so small a cell confines. At a charge of 0 the defect can capture an electron from the conduction-band bottom, which frees 2.22 eV. Of that relaxation, 0.04 eV is the correction for the cell's size, mostly for the ions' polarisation beyond it. The motion and its forces are only those within the cell. They relax too little within the cell for the phonons' energy to be told from noise, but by a classical estimate the band is 0.17 eV wide at half its height at 300 K. As it came, that energy is 40 meV, for a Huang–Rhys factor of 2.5, which is only for information. Any error in HSE06's gap passes into these energies.", "With the Fermi level less than 1.06 eV below the conduction-band bottom its energy is below zero, so it would form until it had pushed the Fermi level back.", "The level (0/−1) is probably shallow, since nearly all of its depth is the correction for the cell's size. HSE06 often makes so wide a gap too narrow, by a few tenths of an eV or, in the widest, by over 2 eV, so levels may lie further from one edge or both than is given, and one just inside the true gap may be missed. The edges' error also passes into the formation energies of charged states, and of those with a shallow or localised carrier.", "The chemical potentials rest on energies at 0 K in r²SCAN, by our DFT code, of the elements, the host and any competing phases, each relaxed within its symmetry and searched for lower magnetic states in small cells. Those phases were picked from lists of known and predicted crystals by earlier calculations and learned potentials' estimates, so one may have been missed. Unmeasured cells that seem to be only the host with a little of the guest weren't counted.", "Only the nearest neighbours are listed, so longer bonds may be left out."], "on HSE06": ["Our DFT code then relaxed the perfect cell and three of the defect's structures in HSE06, on the same lattice. The perfect cell's atoms moved by up to 0.01 Å, which gained 0.00 eV, and the defect's structures were given the same moves beforehand. The valence-band top and the gap of 2.40 eV are HSE06's by our DFT code for the crystal's own cell, whose atoms were relaxed likewise, but on a k-mesh and with its symmetry kept. That hardly changed the gap.", "A carrier is widely spread in the hybrid. In so small a cell such a hole's exchange with itself and the size correction tend to make its level too deep, and it may really be shallow.", "At each structure's end our DFT code searched for a lower electronic state, with the net spin free. The atoms were held in that search, so it can miss a state that is lower only once they have moved. For the states that count it found none more than 0.03 eV lower.", "With r²SCAN, VASP also relaxed the states that are stable or nearly so in a larger supercell, of 96 atoms whose images lie 13.7 Å apart, and corrected them likewise. That changed their energies by −0.25 eV at 0 and −0.01 eV at −1. HSE06 wasn't run in that cell, and its energies at those charges are given the same changes. Any other charge takes the change of the nearest one that was repeated.", "As the Fermi level rises through the gap, the defect's charge goes from 0 to −1. (0/−1) lies 0.30 eV above the valence-band top and 2.11 eV below the conduction-band bottom. No positive state was found to be stable in the gap (though the crossing (+1/0) lies only 0.48 eV inside the valence band).", "Counting from the valence-band top, the study from r²SCAN's energies, in the same gap, has (0/−1) at 0.19 eV.", "At a charge of −1, it has 4 P at 2.39 Å, where In had 4 P at 2.52 Å. At a charge of 0, with one unpaired electron and 42% of the atoms' spin on two P, it has 4 P at 2.36 to 2.46 Å, where In had 4 P at 2.52 Å.", "At a charge of +1 it can rearrange, but the best such structure that was found misses being stable by 0.48 eV where it comes nearest: it has 4 P at 2.29 to 2.45 Å, where In had 4 P at 2.52 Å, and lies 0.4 Å off the site, and 2 P atoms have moved 0.9 to 1.0 Å off their sites, and two P have formed a bond of 2.33 Å.", "The defect's own relaxation in HSE06 gained 0.01 eV at +1, 0.03 eV at 0 and 0.01 eV at −1. At a charge of 0 a carrier has a wide orbital, which in so small a cell gains up to 0.13 eV too much by exchange with itself, so it may be bound that much less.", "The following capture's numbers are only for information, and aren't settled, since a carrier has a wide orbital, which so small a cell confines. At a charge of 0 the defect can capture an electron from the conduction-band bottom, which frees 2.11 eV. Of that relaxation, 0.04 eV is the correction for the cell's size, mostly for the ions' polarisation beyond it. The motion and its forces are only those within the cell. By the forces that set off that motion, the phonons' mean energy is 39 meV, and so the Huang–Rhys factor is 3.7. That makes the band 0.18 eV wide at half its height in the cold, and 0.22 eV at 300 K. The two states' parabolas cross 6.7 eV up, which is the classical barrier to capture without light. Any error in HSE06's gap passes into these energies.", "HSE06 often makes so wide a gap too narrow, by a few tenths of an eV or, in the widest, by over 2 eV, so levels may lie further from one edge or both than is given, and one just inside the true gap may be missed.", "Only the nearest neighbours are listed, so longer bonds may be left out."], "on DD-RSH-CAM": ["Our DFT code then relaxed the perfect cell and three of the defect's structures in DD-RSH-CAM, on the same lattice. The perfect cell's atoms hardly moved. The valence-band top and the gap of 2.55 eV are DD-RSH-CAM's by our DFT code for the crystal's own cell, whose atoms were relaxed likewise, but on a k-mesh and with its symmetry kept. That hardly changed the gap. DD-RSH-CAM's share of exact exchange falls from 100% at short range to 13% at long range, which is the inverse of the crystal's electronic permittivity, and is half way between at 0.4 Å.", "At each structure's end our DFT code searched for a lower electronic state, with the net spin free. The atoms were held in that search, so it can miss a state that is lower only once they have moved. For the states that count it found none more than 0.03 eV lower.", "With r²SCAN, VASP also relaxed the states that are stable or nearly so in a larger supercell, of 96 atoms whose images lie 13.7 Å apart, and corrected them likewise. That changed their energies by −0.25 eV at 0 and −0.01 eV at −1. DD-RSH-CAM wasn't run in that cell, and its energies at those charges are given the same changes. Any other charge takes the change of the nearest one that was repeated.", "Its levels in DD-RSH-CAM aren't settled, since at a charge of 0 a carrier has a wide orbital, which in so small a cell gains up to 0.2 eV too much by exchange with itself.", "Counting from the valence-band top, the study from r²SCAN's energies, in HSE06's gap of 2.4 eV, has (0/−1) at 0.19 eV. That puts (0/−1) 2.22 eV below HSE06's conduction-band bottom.", "These further numbers aren't settled. By DD-RSH-CAM's own states, at +1, 0 and −1, (0/−1) lies 0.41 eV above the valence-band top. The energy of so spread a hole depends on the cell. At its one k-point, the perfect crystal's highest filled level lies 0.45 eV below the valence-band top, and the hole gains up to 0.23 eV by exchange with itself."]}, "run_times": ["HSE06 single point, with a search for lower states, in our DFT code, 2 runs (48 atoms): 54 to 67 s each on 8 vCPUs (AMD EPYC, Intel Xeon).", "HSE06 relaxation, with a search for lower states, in our DFT code, 4 runs (48 atoms): 34 to 201 s each on 8 vCPUs (AMD EPYC, Intel Xeon).", "HSE06 band edges of the host in our DFT code, 2 runs (8 atoms): 5 to 9 s each on 16 vCPUs (AMD EPYC).", "HSE06 relaxation of the host's own cell in our DFT code (8 atoms): 13 s on 8 vCPUs (AMD EPYC).", "DD-RSH-CAM single point, with a search for lower states, in our DFT code (48 atoms): 67 s on 8 vCPUs (AMD EPYC).", "DD-RSH-CAM relaxation, with a search for lower states, in our DFT code, 4 runs (48 atoms): 33 to 205 s each on 8 vCPUs (AMD EPYC).", "DD-RSH-CAM band edges of the host in our DFT code, 2 runs (8 atoms): 6 to 10 s each on 16 vCPUs (AMD EPYC).", "DD-RSH-CAM relaxation of the host's own cell in our DFT code (8 atoms): 36 s on 8 vCPUs (Intel Xeon).", "HSE06 single point of a reference in our DFT code, 2 runs (1 to 2 atoms): 15 s each on 8 vCPUs (AMD EPYC).", "r²SCAN single point, with a search for lower states, in our DFT code, 3 runs (48 atoms): 22 to 50 s each on 8 vCPUs (AMD EPYC, Intel Xeon).", "r²SCAN single point of a reference in our DFT code, 2 runs (1 to 2 atoms): 3 to 4 s each on 8 vCPUs (AMD EPYC)."]}